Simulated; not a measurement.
{"formula": "Cs2InW3O12", "space_group": "R-3m", "property": "magnetic ground state among collinear orders", "method": {"name": "r²SCAN", "program": "dft", "known_error": "On oxides and halides that come out as metals without a U in our tests, it told rightly whether a magnet has a net moment or is an antiferromagnet in 25 of 44, and gave moments to 32 of 38 that have no magnetic order. Its competing phases and elements may have used any of our builds. Put on one zero, their energies agreed within 0.13 meV per atom in nine of ten, but about one magnetic run in fifty ended in another state."}, "notes": ["The moments are spins alone, and a site's is that within a sphere whose radius is about 0.4 of its atom's shortest bond.", "A label such as O1 counts that element's sites, in the structure's order.", "The values with spin–orbit coupling rest on a further run, with no atom moved and the spins started along c. All the others leave it out.", "Without a U, r²SCAN can turn an insulating oxide or halide with moments into a metal.", "r²SCAN can give a metal moments that are too large, or that the real one lacks, and can choose the wrong order."], "caution": "Some of these results are doubtful; see the notes after them.", "structure": {"cell": {"a": 7.363, "c": 18.313}, "sites": [["Cs", "6c", 0, 0, 0.3748], ["In", "3a", 0, 0, 0], ["W", "9d", 0.5, 0, 0.5], ["O", "18h", 0.1222, 0.8778, 0.1815], ["O", "18h", 0.1377, 0.8623, 0.9332]], "relaxed_in": "r²SCAN", "starting_structure": "a calculated one from the Alexandria database"}, "values": {"magnetic_order": "ferromagnetic", "kind_of_order_is_decided_in_this_method": false, "net_moment_μB_per_formula_unit": 1.0, "magnetisation_T": 0.041, "site_moments_μB": {"O1": 0.07, "O2": 0.11}, "spin_polarisation_at_fermi_level_percent": -99, "whole_band_gap_of_the_insulating_spin_eV": 3.01, "with_spin_orbit": {"net_spin_moment_μB_per_formula_unit": 1.0}, "without_it_on_the_same_k_points": {"net_spin_moment_μB_per_formula_unit": 1.0}, "list_of_orders": [{"order": "parallel spins", "energy_meV_per_magnetic_atom": 0}, {"order": "no moments", "energy_meV_per_magnetic_atom": 3.7}]}, "ground_state": {"method": "r²SCAN", "program": "dft", "energy_above_hull_meV_per_atom": 91}, "notes_on_the_results": {"notes": ["By their coarse meshes of k-points, the list's energies can be several meV off.", "The polarisation is averaged over about 0.1 eV, and is negative since it favours the minority spin.", "The magnetic order is undecided, since the lowest states are too close to rank with confidence. One of them has no moments, and the values are for another.", "No state is clearly lower than this one, of those found from seven collinear starts. The list's distances and energies, per O, are from rougher runs with fewer k-points, on the structure relaxed from parallel spins. With the full k-points, and relaxed only where that promised a gain, the best other state lies 3.5 meV per O higher. One rougher run, whose opposed spins are slight within the atomic spheres, ended 2.3 meV per O above parallel spins, and isn't counted among the other states.", "The ground state's Fermi level lies about 0.1 eV below a gap of about 2.7 eV, with 1 hole between them for every 18 atoms. It is a half-metal, with its gap in the majority spin."]}}